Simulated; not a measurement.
{"formula": "Ba2YbSbO6", "space_group": "Fm-3m", "property": "Mössbauer parameters", "of": {"nucleus": "121Sb"}, "method": {"name": "r²SCAN", "program": "dft", "known_error": "In our tests its isomer shifts missed 16 measured ones by 0.5 mm/s on average, and its quadrupole couplings missed 83 measured ones of various elements, three of them Sb's, by 10% in the median."}, "notes": ["The parameters are for atoms at rest. Velocities are for the γ ray of 37.13 keV. The coupling is eQVzz, for the ground level's tabulated quadrupole moment Q of −543 mb (Stone, IAEA, INDC(NDS)-0833, 2021).", "The hyperfine field rests on the calculated magnetic order, leaves out its orbital and dipolar parts, and isn't given as a value. At Sb in Pd₂MnSb it was 15% too large (Phys. Rev. C 13, OSTI 7362589).", "The isomer shift is against InSb, from the density at the nucleus by a straight line that is fitted to the measured shifts of 16 sites. In our tests that line put InSb itself at +0.47 mm/s, and not at zero. How well it ranks similar crystals hasn't been tested.", "Spin–orbit coupling is left out, which can move the gradients at and beside Yb and Sb. In our tests it moved some heavy elements' by next to nothing, and Bi's in Bi₂Se₃ by over half.", "The gradients are those of the magnetic state, whose order, uneven filling of the orbitals or slight distortion can give a site a gradient or an asymmetry that the structure's symmetry forbids.", "The remaining notes are on the crystal's structure and ground state.", "r²SCAN binds trivalent Yb too weakly, by about 0.6 eV for each Yb atom beyond its usual error, and divalent YbCl₂ by 0.4, in our tests against measurement. It also puts Yb's filled 4f levels too high, which narrows the gap of a compound of divalent Yb or closes it.", "Beside the open 4f shell of trivalent Ce, Eu or Yb, the gap in r²SCAN usually opens at the 4f levels, and was 4 to 8 times too narrow in our tests on five oxides.", "With spin–orbit coupling a gap in r²SCAN is usually too narrow, so it needn't be nearer the real one than the gap without.", "r²SCAN can choose the wrong magnetic order, or give one to a crystal that really has none."], "caution": "The crystal's structure or ground state is in some doubt; see the notes after the results.", "structure": {"cell": {"a": 8.38}, "sites": [["Ba", "8c", 0.25, 0.25, 0.25], ["Yb", "4a", 0, 0, 0], ["Sb", "4b", 0.5, 0.5, 0.5], ["O", "24e", 0.2622, 0, 0]], "relaxed_in": "r²SCAN", "starting_structure": "a measured one from the Crystallography Open Database"}, "values": {"sites": {"Sb": {"isomer_shift_mm_per_s": 8.38, "quadrupole_coupling_mm_per_s": 0.04, "Vzz_1e21_V_per_m2": -0.087, "asymmetry": 0, "Vzz_axis": "along ⟨111⟩", "contact_hyperfine_field_T": null}}}, "ground_state": {"method": "r²SCAN", "program": "dft", "energy_above_hull_meV_per_atom": 0, "magnetic_order": "ferromagnetic", "kind_of_order_is_decided_in_this_method": false}, "notes_on_the_results": {"notes": ["At Sb the calculation gives a contact hyperfine field of −0.3 T, counted as positive along the crystal's net spin moment.", "By Löwdin's projections, Sb's valence shell holds 0.94 s and 1.79 p electrons, of which the p orbital along the axis of Vzz holds 0.60 electrons, and the two across it 0.60 each on average. These counts move charge from anions to cations, so they compare only between sites with like neighbours, and to about 0.03 electron. In our tests an imbalance of under 0.2 electron followed the gradient poorly. In a few test crystals an s electron was worth about −19 mm/s of shift, and a p electron +1.", "The structure's symmetry would allow no gradient at Sb, but the calculated crystal lies slightly off that symmetry, by too little to be shown.", "The remaining notes are on the crystal's structure and ground state.", "The magnetic order is undecided, since the lowest states are too close to rank with confidence."]}, "run_times": {"this_property": ["r²SCAN single point with electric field gradients (10 atoms, 7×7×7 k-mesh, spin-polarised): 59 s on 4 vCPUs (AMD EPYC).", "r²SCAN single point (10 atoms, 7×7×7 k-mesh, spin-polarised): 61 s on 4 vCPUs (AMD EPYC).", "Together these used 8.0 vCPU-minutes."]}}